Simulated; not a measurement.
{"property": "capture of carriers at a defect's level", "host": "monoclinic HfO₂", "formula": "HfO2", "space_group": "P2_1/c", "defect": "Ir on a site of Hf", "symbol": "Ir_Hf", "level": "(-5/-6)", "series": ["Capture at the levels of Ir_Hf in monoclinic HfO₂", "Capture at the (-5/-6) level of Ir_Hf in monoclinic HfO₂, alone and with a neighbouring defect", "Capture at the (-5/-6) level of defects on a site of Hf in monoclinic HfO₂", "Capture at the (-5/-6) level of Ir on a cation's site, in several hosts"], "method": "Every value is calculated by DFT, and not measured, in our plane-wave PAW DFT code. Each is under its method's name: the screened hybrid HSE06; DD-r²SCAN, which is r²SCAN with a share of 1/ε∞ = 0.22 of unscreened exact exchange; the middle-range hybrid HISS; or plain r²SCAN, whose gap is too narrow. The cell has 144 sites, on r²SCAN's lattice, with one mean-value k-point and smooth cutoffs centred on 510 eV (HSE06 and HISS) and 570 eV (DD-r²SCAN and r²SCAN). Each charge's start came from a search of many sites, shapes and spins in r²SCAN and HSE06. HSE06 relaxed those starts. To find two states that a downhill path joins, one charge's structure is then given the other charge and relaxed. Each method relaxed both states at those spins, and followed each along the line through the minima, with closed shells kept unpolarised. Lower electronic states were searched for at both minima's structures, and not at the other points. The points take a looser SCF tolerance than the default, which moved a test's energy by under 0.2 meV. Where the carrier leaves its orbital on the defect, the difference of the two curves is extended as a straight line. Levels have Kumagai and Oba's correction (Phys. Rev. B 89, 195205), and count from that method's own band edges. The ions beyond the cell are added, as a second vibration that a point charge displaces, to the relaxation energies, Huang–Rhys factors, light, barriers and cross-sections. Cross-sections follow Alkauskas, Yan and Van de Walle (Phys. Rev. B 90, 075202), on each method's anharmonic curves. All take HSE06's electron–phonon coupling with the bands within 26 meV of the edge, uncorrected for the cell's charge, and a point charge's Sommerfeld factor at HSE06's harmonic mean mass. That analysis is by our own code. There is no spin–orbit coupling, dispersion term, vibrational entropy or narrowing of the gap by vibrations.", "lab_check": {"result": "This kind missed most of the marks that were set before it was compared with measurements. Only its levels passed. The figures are HSE06's, mostly for Si, Ge and GaN, and no gate oxide or silicon nitride was checked.", "levels": "Passed in HSE06 and DD-r²SCAN, and missed in the other two. 55 of 57 were found, and missed by 0.13 eV on average (10% of the gap), and by up to 0.67. DD-r²SCAN's missed by 0.13, HISS's by 0.18 and r²SCAN's by 0.28. Differences within a host missed by 0.14 eV, which is 90% of their mean size, though those over 0.2 eV had the right sign in 93% of pairs. The only three in oxides (Ga₂O₃ and ZnO) were all about 0.4 eV too shallow (34 to 71% of their depth). HSE06's gaps of GaN and AlN are 8% too narrow, and the other hybrids' 5 to 16% too wide. Oxides' gaps may be further off.", "relaxation_energies": "Missed. 20 were too large by 0.17 eV on average (53% of the measured mean), as an offset and not a factor, and the other hybrids' were larger still. In GaN about 0.07 eV of that comes from how the measured ones are defined. Changes within a host were good to 28%, and those over 0.1 eV had the right sign in 96% of pairs. Ten phonon energies were 37% too low, largely as they leave out the ions beyond the cell.", "light": "Missed. All 16 energies were too low, by 0.45 eV on average (17%; DD-r²SCAN's missed by 12% and HISS's by 11%) and by up to 1.3 in ZnO, though changes over 0.2 eV within a host all had the right sign. Ten widths in GaN were within 11% on average, but their order was unreliable.", "cross_sections": "Missed badly. 30 of 44 got a value. The 16 that release under three times their relaxation energy were off by a median factor of 10, and by up to 10⁵. The other 14 were off by a median factor of about 6,000, and by up to 10¹⁰ or more, nearly all too low, as were all 7 at attractive centres.", "barriers": "Missed. The cross-sections' own had a value for only 11, which missed by 0.02 eV on average, or as much as their size. Of the 16 classical barriers on the curves, 8 were under 0.1 eV, and the rest were 0.12 to 2.3 eV. So a high barrier or a small cross-section here doesn't show that the real capture is slow."}, "known_error": "A random sample, of 69 levels of 25 defects, was repeated in HSE06 in a cell about twice as large, at one k-point. In gaps over 2 eV the levels moved by 0.3% of the gap on average, the relaxation energies by 1.5% of their mean and the barriers by 5% of theirs. In narrower gaps those were 1.3%, 7% and 27%, the last mostly in a few cases. Cross-sections typically moved under twofold, but at worst by over 10⁵ (in Ge). By the later, fuller set of those repeats, about one in nine distances between the minima, and one in seven Huang–Rhys factors, moved by 10% or more. Searching 26 crossings in all coordinates changed their barriers by about 20% of their mean, and lowered 5 by over 0.1 eV. In a small cell, VASP's HSE06 repeated 172 sums of the two relaxation energies to 0.3% of their mean in the wider gaps, and to 0.5% in the narrower. In one more it ended in another electronic state, and was 55% higher. A barrier that rests on an extended curve is rough. Searching 47 defects again, with three times the random moves, found a state that was over 0.1 eV lower at 5 of their 154 stable charges (3%), all in oxides.", "definitions": "Q is the mass-weighted distance along the straight line from the higher charge's minimum (x = 0) to the lower's (x = 1). A charge's relaxation energy is its energy at the other's structure above its own minimum. Its phonon energy is from the cell's curvature along Q about that minimum, and its Huang–Rhys factor counts the phonons in its relaxation. A barrier on the curves is the least classical energy at which the two states meet, with the carrier at its band's edge. Tunnelling or a crossing off the line can make a real activation energy far lower, and a repulsive centre's field adds to it. Marcus's is (released − λ)²/4λ, for the mean relaxation energy λ, where the two are within twofold. A capture is inverted if it releases more than the final charge's relaxation energy. Light's energies are vertical ones, between the level and that band's edge. They're given where they lie in the gap and both charges keep the carrier on the defect, and don't show that it glows. A width is at half height, for a Gaussian. It takes one vibration along the line for all those in the cell, and so is narrower than they would give wherever soft and stiff ones both take part. A cross-section is for direct capture by many phonons alone, into one final structure, and is the coefficient over √(3kT/m), with the density-of-states mass. It leaves out capture through excited or hydrogen-like states, other vibrations, Auger capture and light, so a real one can be far larger. The carrier is taken to be in its band, though many oxides trap holes by themselves. A host's atom between the sites, with an empty site beside it, has sometimes just swung aside by about 1 Å, with its bonds whole. A small v is a vacancy.", "notes_with_values_in_HSE06_unless_they_name_another_method": ["In this host HSE06 traps a hole with no defect, about 0.11 eV from its band's edge. So a defect binds one only by as much as its level is deeper than that.", "Some of these results are doubtful; see the notes after them."], "band_gap_eV": {"HSE06": 5.72, "DD-r²SCAN": 6.58, "HISS": 6.58, "r²SCAN": 4.59}, "level_above_valence_band_eV": {"HSE06": 5.62, "DD-r²SCAN": 6.0, "HISS": 6.31, "r²SCAN": 4.79}, "distance_between_the_minima_u½Å": {"HSE06": 5.04, "DD-r²SCAN": 5.0, "HISS": 5.06, "r²SCAN": 4.74}, "longest_move_of_an_atom_Å": {"HSE06": 0.4, "DD-r²SCAN": 0.4, "HISS": 0.41, "r²SCAN": 0.38}, "part_of_each_relaxation_energy_from_ions_beyond_the_cell_eV": 0.28, "states": [{"charge": -5, "net_spin_μB": 0, "structure_in_HSE06": "One O lies between the sites, with 3 Hf at 2.03 to 2.33 Å and 3 O at 2.41 to 2.55 Å. One O lies between the sites, with 4 Hf at 2.16 to 2.26 Å and 5 O at 2.44 to 2.70 Å. One Ir lies 0.69 Å from a 7-fold site of Hf, with 3 O at 1.99 to 2.40 Å and 2 Hf at 2.51 to 2.55 Å. A 3-fold site of O is empty, 4.04 Å from the O, 1.74 Å from the O and 1.50 Å from the Ir. A 3-fold site of O is empty, 1.27 Å from the O, 1.21 Å from the O and 4.12 Å from the Ir. The two empty sites are 2.79 Å apart. Of the host's other atoms, these have drawn apart: Hf–O from 2.16 to 2.81 Å.", "relaxation_energy_eV": {"HSE06": 1.39, "DD-r²SCAN": 1.43, "HISS": 1.48, "r²SCAN": 1.36}, "phonon_energy_meV": {"HSE06": 25, "DD-r²SCAN": 25, "HISS": 26, "r²SCAN": 25}, "Huang_Rhys_factor": {"HSE06": 47.0, "DD-r²SCAN": 49.0, "HISS": 50.0, "r²SCAN": 46.0}}, {"charge": -6, "net_spin_μB": 1, "structure_in_HSE06": "One O lies between the sites, with 3 Hf at 2.04 to 2.28 Å and 5 O at 2.40 to 2.64 Å. One O lies between the sites, with 4 Hf at 2.18 to 2.22 Å and 5 O at 2.41 to 2.68 Å. One Ir lies 0.90 Å from a 7-fold site of Hf, with 2 O at 2.01 to 2.46 Å and 2 Hf at 2.43 to 2.48 Å. A 3-fold site of O is empty, 4.10 Å from the O, 1.83 Å from the O and 1.41 Å from the Ir. A 3-fold site of O is empty, 1.32 Å from the O, 1.13 Å from the O and 4.03 Å from the Ir. The two empty sites are 2.79 Å apart. Of the host's other atoms, these have drawn apart: Hf–O from 2.16 to 2.89 Å.", "relaxation_is_a_rough_one_from_an_extended_curve_in": "HSE06, HISS and r²SCAN", "relaxation_energy_eV": {"HSE06": 1.51, "DD-r²SCAN": 1.57, "HISS": 1.66, "r²SCAN": 1.33}, "phonon_energy_meV": {"HSE06": 20, "DD-r²SCAN": 21, "HISS": 21, "r²SCAN": 21}, "Huang_Rhys_factor": {"HSE06": 63.0, "DD-r²SCAN": 64.0, "HISS": 68.0, "r²SCAN": 53.0}}], "electron_capture": {"reaction": "Ir_Hf(-5) + e⁻ → Ir_Hf(-6)", "centre": "repulsive", "energy_released_eV": {"HSE06": 0.1, "DD-r²SCAN": 0.58, "HISS": 0.26, "r²SCAN": -0.2}, "Marcus's_barrier_eV": {"HSE06": 0.31, "DD-r²SCAN": 0.14, "HISS": 0.27, "r²SCAN": 0.44}, "absorbed_light_that_frees_the_carrier_eV": {"HSE06": 1.49, "DD-r²SCAN": 2.01, "HISS": 1.74, "r²SCAN": 1.16}, "doubts_on_the_cross_section": "The coupling along the line is very weak, as it is where symmetry forbids it, so other vibrations, or a band just past the edge, may carry the capture. A point charge overstates the repulsion of so heavy or weakly screened a carrier.", "direct_multiphonon_cross_section_at_300_K_cm²": {"HSE06": "under 1e-24", "DD-r²SCAN": "under 1e-24", "HISS": "under 1e-24", "r²SCAN": "under 1e-24"}, "in_HSE06": {"coupling_eV_per_u½Å": 0.0021, "coupling_taken_at": "Ir_Hf(-6)", "Sommerfeld_factor_at_300_K": 7.9e-09}}, "hole_capture": {"reaction": "Ir_Hf(-6) + h⁺ → Ir_Hf(-5)", "centre": "attractive", "energy_released_eV": {"HSE06": 5.62, "DD-r²SCAN": 6.0, "HISS": 6.31, "r²SCAN": 4.79}, "barrier_on_the_curves_eV": {"HSE06": "over 2.5", "DD-r²SCAN": "over 2.5", "HISS": "over 2.5", "r²SCAN": "over 2.5"}, "Marcus's_barrier_eV": {"HSE06": "over 2.5", "DD-r²SCAN": "over 2.5", "HISS": "over 2.5", "r²SCAN": 2.21}, "emitted_light_eV": {"HSE06": 4.23, "DD-r²SCAN": 4.57, "HISS": 4.83, "r²SCAN": 3.43}, "its_width_at_0_K_eV": {"HSE06": 0.45, "DD-r²SCAN": 0.46, "HISS": 0.46, "r²SCAN": 0.46}, "doubts_on_the_cross_section": "In HSE06 the capture releases over three times its relaxation energy, where one vibration gives far too little, and other routes usually take over. An attractive centre often captures much faster through its hydrogen-like states.", "direct_multiphonon_cross_section_at_300_K_cm²": {"HSE06": "under 1e-24", "DD-r²SCAN": "under 1e-24", "HISS": "under 1e-24", "r²SCAN": "under 1e-24"}, "in_HSE06": {"coupling_eV_per_u½Å": 0.013, "coupling_taken_at": "Ir_Hf(-6)", "Sommerfeld_factor_at_300_K": 91.0}}, "agreement_between_methods": {"the_level_lies": {"in the gap's upper half": "HSE06, DD-r²SCAN and HISS", "outside the gap": "r²SCAN"}, "the_lower_barrier_on_the_curves_is": {"the electron's": "HSE06, DD-r²SCAN, HISS and r²SCAN"}, "the_electron's_capture_is": {"not inverted": "HSE06, DD-r²SCAN, HISS and r²SCAN"}, "the_hole's_capture_is": {"inverted": "HSE06, DD-r²SCAN, HISS and r²SCAN"}, "range_of_λ_among_the_hybrids_as_percent_of_its_mean": 8}, "atoms_in_HSE06": {"orbital_that_takes_the_carrier": "By Löwdin's projections at x = 0.5 and one k-point, which can make like atoms differ, it has 43% on Ir1 (mostly d), 12% on Hf3 (mostly d), 8% on O3 (mostly p), 7% on Hf6 (mostly d), 7% on Hf1 (mostly d) and 6% on O4 (mostly p), and 3% on the half of the atoms that is furthest from the defect.", "bonds_and_near_distances_that_change_most_Å_from_-5_to_-6": ["O4–Ir1 2.237 → 2.873", "O4–Hf8 2.301 → 2.102", "Hf9–O4 2.188 → 2.048", "Hf7–O11 2.279 → 2.172", "Hf2–O10 2.599 → 2.495", "Hf3–Ir1 2.512 → 2.427"], "columns": "atom | place at x = 0, in Å from the defect's middle | move to x = 1, in Å | moments at x = 0 and 1, in μB | Bader charges likewise", "about_those_places": "The cell is periodic, and some of these atoms lie nearer to each other, or to the defect's middle, by their images in the next cell than by these places."}, "curves_in_HSE06": {"columns": "x | Q in u½Å | the cell's energy in eV above its own minimum, of Ir_Hf(-5) | of Ir_Hf(-6). Brackets mark a point that the curve leaves out, as one charge's electrons are changing their state there or before it, and a dash one that wasn't obtained.", "points": ["-0.83 | -4.21 | 2.672 | (3.692)", "-0.67 | -3.37 | 1.462 | (2.493)", "-0.49 | -2.45 | 0.649 | (1.693)", "-0.31 | -1.55 | 0.224 | (1.280)", "0.00 | 0.00 | 0.000 | (1.074)", "0.25 | 1.26 | 0.100 | 0.699", "0.50 | 2.52 | 0.347 | 0.317", "0.75 | 3.78 | 0.690 | 0.080", "1.00 | 5.04 | 1.105 | 0.000", "1.33 | 6.72 | 1.766 | 0.140", "1.69 | 8.51 | 2.653 | 0.598", "2.05 | 10.35 | 3.797 | 1.398", "2.44 | 12.30 | 5.277 | 2.592"]}, "host_crystal": {"primitive_cell_Å": ["5.1136 0.0000 -0.0068", "0.0000 5.1816 0.0000", "-0.8647 0.0000 5.2237"], "supercell_matrix": [[-1, 2, -1], [1, 2, 1], [2, -1, -1]], "nearest_image_Å": 12.4, "means_over_directions_in_r²SCAN": {"optical_permittivity": 4.55, "static_permittivity": 17.6, "mean_longitudinal_optical_phonon_meV": 83}, "masses_of_one_band_and_valley_in_HSE06": {"electron": {"density_of_states": 1.6, "harmonic_mean": 1.3}, "hole": {"density_of_states": 3.1, "harmonic_mean": 2.7}}}, "notes_on_the_results": {"notes_with_values_in_HSE06_unless_they_name_another_method": ["This Ir_Hf(-5) lies 0.04 eV above the lowest that was found at that charge. The level between the two charges' lowest states is at 5.66 eV from the valence band's edge.", "The search for starts, in HSE06 or r²SCAN, met a state well under its own lowest Ir_Hf(-6), at this charge or another, in which the host had rearranged further or another defect had formed. That state wasn't taken as a start.", "In HSE06, DD-r²SCAN, HISS and r²SCAN the charge correction of Ir_Hf(-5) is large or fits poorly, so the level is less sure.", "In HSE06, DD-r²SCAN, HISS and r²SCAN the charge correction of Ir_Hf(-6) is large or fits poorly, so the level is less sure.", "In DD-r²SCAN the carrier changes its orbital on the defect between the minima. The curves keep to one orbital, so barriers beyond that change are less sure.", "In r²SCAN the level lies outside the gap, so one of the two charges would give up its carrier to a band."]}, "run_times": ["HSE06 relaxation and search for lower electronic states in our DFT code, 3 runs (144 atoms): 36 to 40 s each on one H200.", "HSE06 in our DFT code: both charges' relaxations, the points of both curves, and the searches for lower electronic states (144 atoms): 288 s on one H200.", "HSE06 relaxation of the perfect supercell, and band edges in the primitive cell, in our DFT code (144 atoms): 19 s on one H200.", "HSE06 electron–phonon couplings with the band edges in our DFT code (144 atoms): 116 s on one H200.", "DD-r²SCAN in our DFT code: both charges' relaxations, the points of both curves, and the searches for lower electronic states (144 atoms): 356 s on one H200.", "DD-r²SCAN relaxation of the perfect supercell, and band edges in the primitive cell, in our DFT code (144 atoms): 26 s on one H200.", "HISS in our DFT code: both charges' relaxations, the points of both curves, and the searches for lower electronic states (144 atoms): 380 s on one H200.", "HISS relaxation of the perfect supercell, and band edges in the primitive cell, in our DFT code (144 atoms): 49 s on one H200.", "r²SCAN in our DFT code: both charges' relaxations, the points of both curves, and the searches for lower electronic states (144 atoms): 1,335 s on 32 vCPUs (AMD EPYC).", "r²SCAN relaxation of the perfect supercell, and band edges in the primitive cell, in our DFT code (144 atoms): 21 s on 32 vCPUs (AMD EPYC)."]}